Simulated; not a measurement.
{"formula": "TiRhPdCu", "space_group": "F-43m", "property": "optical response and colour of a metal", "method": {"name": "r²SCAN", "program": "dft", "known_error": "In our tests on 21 metals, its reflectance near 633 nm missed the measured one by 4 percentage points in the median, but by 19 to 28 in copper, TiN and AuAl₂, and in an earlier test by 38 in VN."}, "notes": ["The spectrum is that of independent particles, without local fields or spin–orbit coupling. The free electrons' damping isn't calculated, but taken as 0.1 eV. The transitions between bands are smeared by 0.1 eV, and their lifetimes, which would smooth peaks and dips, are left out.", "A reflectance is a flat surface's at normal incidence, and the colour is that of its mirror reflection in daylight. They and ε are means over polarisations. The film is free-standing and has that mean ε, and the sunlight is AM1.5G. The sphere is far smaller than the wavelength, and a value for a range is a mean over photon energy. The dip is the lowest clear local minimum from 390 to 750 nm, and its place is only rough.", "r²SCAN puts the filled d bands of Cu too high, so any transitions from them begin too low, in a true metal by some tenths of an eV.", "The lowest plasmon is taken as the first energy at which ε₁ rises through zero with an ε₂ under 2, or under 5 if that zero is sharp. The strongest peak of energy loss can lie far higher. Over 8 eV ε₁ often grazes zero, so the plasmon can be many eV wide, and another zero could have counted. Its energy hasn't been tested against measurement."], "structure": {"cell": {"a": 6.044}, "sites": [["Ti", "4a", 0, 0, 0], ["Rh", "4c", 0.25, 0.25, 0.25], ["Pd", "4d", 0.75, 0.75, 0.75], ["Cu", "4b", 0.5, 0.5, 0.5]], "relaxed_in": "r²SCAN", "starting_structure": "a calculated one from the Alexandria database"}, "values": {"unscreened_plasma_energy_of_free_electrons_eV": 3.44, "lowest_plasmon_eV": 9.42, "interband_onset_eV": null, "reflectance_percent": {"450 nm": 57, "550 nm": 54, "633 nm": 47, "650 nm": 48}, "permittivity_at_633_nm": {"ε1": 7.9, "ε2": 18}, "dip_in_reflectance": {"wavelength_nm": 630, "reflectance_percent": 47}, "interband_ε2": {"0.5 eV": 55, "0.75 eV": 53, "1 eV": 45, "1.25 eV": 38, "1.5 eV": 30, "2 eV": 19, "3 eV": 34, "5 eV": 8.9}, "colour_CIELAB": {"L*": 79, "a*": -6, "b*": -3, "C*": 7}, "sunlight_absorbed_by_an_opaque_piece_percent": 40, "daylight_through_a_10_nm_film_percent": 16, "absorption_of_a_small_sphere_in_water_um2_per_um3": {"400 to 700 nm": 9.0, "700 to 1350 nm": 4.1}, "mean_interband_ε2_from_800_to_2500_nm": 44}, "ground_state": {"method": "r²SCAN", "program": "dft", "energy_above_hull_meV_per_atom": 40, "magnetic_order": "none"}, "notes_on_the_results": {"notes": ["The mean ε₁ first rises through zero at 0.55 eV, but with an ε₂ of 60 that is too damped to count as a plasmon. The lowest zero that is sharp, or has little loss, is the plasmon at 9.42 eV.", "Up to 8 eV, the mean ε₂ of the transitions between bands has local peaks of 37 at 2.4 eV and 35 at 3.0 eV. It is already over 1 at 0.3 eV, the lowest energy that is looked at, so no onset is given. A clear window, in which it stays under 1 just above the plasmon, is looked for only where the plasmon lies under 5 eV.", "Between 0.5 and 5 eV, a small sphere of it in water absorbs with its most prominent peak at 2.80 eV, where its cross-section for each volume is 13 μm² per μm³ and ε is 0.24 + 22i. By 5 eV that cross-section has risen further, to 60. The sphere's plasmon needs ε₁ near −3.5 and a small ε₂."]}, "run_times": {"this_property": ["r²SCAN single point with independent-particle optics (4 atoms, 10×10×10 k-mesh, 67 bands, k·p interpolation between the k-points): 16 s on 4 vCPUs (AMD EPYC)."]}}